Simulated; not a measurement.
{"series": "Permittivity and gap: perovskite SrMO₃ with 1 Mg for Sr in 8 formula units, stress-free", "what_changes": "M", "about": "These values are gathered from the members' own records, and the series may have further members that aren't given here. A pair of members is compared in the methods that have both. The methods disagree on it if two put it in opposite orders, each by more than any stated margin, and it's otherwise too close to tell if one is within that margin. Signs are counted likewise. A percentage is null where the mean size is within the margin. Agreement between methods doesn't show that they're right.", "quantities": [{"quantity": "1000 over the mean static permittivity", "methods_and_checks": [{"for": ["Hf", "Zr"], "about": "DFT in VASP at 0 K, in small ordered cells, from structures that the learned potential PET-MAD proposed. Each functional has its own relaxations. A ferroelectric cell's permittivity is that of one frozen domain. So a dopant or strain that makes it more polar can lower it here, and yet raise it at room temperature, by bringing the Curie point nearer. No such permittivity has a check against measurements. Of the checks against measurements that bear on such cells, r²SCAN+rVV10 passed 2 and missed 1, as the members' records say. It missed the check of changes with doping and alloying. A doped cell is one arrangement in one shape of cell, either of which can decide the sign of a change."}, {"for": ["Ti"], "about": "DFT in VASP at 0 K, in small ordered cells, from structures that the learned potential PET-MAD proposed. Each functional has its own relaxations. A ferroelectric cell's permittivity is that of one frozen domain. So a dopant or strain that makes it more polar can lower it here, and yet raise it at room temperature, by bringing the Curie point nearer. No such permittivity has a check against measurements. Of the checks against measurements that bear on such cells, r²SCAN+rVV10 passed 2 and missed 3, as the members' records say. It missed the check of changes with doping and alloying. A doped cell is one arrangement in one shape of cell, either of which can decide the sign of a change. Undoped SrTiO₃ is slightly ferroelectric here in r²SCAN+rVV10 and PBEsol, but not in the LDA, so a change that undoes this can raise its permittivity. The real crystal isn't polar even when cold, because of its ions' quantum motion, which is left out here."}], "members": [{"member": "Hf", "note": "By formal charges, its ions' shifts give a polarisation in µC/cm² of 13.2 in r²SCAN+rVV10, 13.9 in PBEsol and 14.3 in the LDA.", "r²SCAN+rVV10": 39.6, "PBEsol": 36.8, "LDA": 39.2}, {"member": "Ti", "note": "By formal charges, its ions' shifts give a polarisation in µC/cm² of 29.3 in r²SCAN+rVV10, 29.8 in PBEsol and 26.9 in the LDA. Its own record lists a doubt.", "r²SCAN+rVV10": 11.9, "PBEsol": 10.2, "LDA": 12.3}, {"member": "Zr", "note": "By formal charges, its ions' shifts give a polarisation in µC/cm² of 15.3 in r²SCAN+rVV10, 15.9 in PBEsol and 15.9 in the LDA. Its own record lists a doubt.", "r²SCAN+rVV10": 32.7, "PBEsol": 30.5, "LDA": 33.9}], "agreement": {"margin": 0.5, "all methods": {"on_each_member's_sign": {"agree": 3, "disagree": 0}, "on_each_pair's_order": {"agree": 3, "disagree": 0}}, "PBEsol against r²SCAN+rVV10": {"on_each_member's_sign": {"agree": 3, "disagree": 0}, "on_each_pair's_order": {"agree": 3, "disagree": 0}, "mean_difference": -2.23, "mean_absolute_difference_as_percent_of_the_mean_size": 8.0, "mean_absolute_difference_in_changes_between_members_as_percent_of_their_mean_size": 4.0}, "LDA against r²SCAN+rVV10": {"on_each_member's_sign": {"agree": 3, "disagree": 0}, "on_each_pair's_order": {"agree": 3, "disagree": 0}, "mean_difference": 0.4, "mean_absolute_difference_as_percent_of_the_mean_size": 2.4, "mean_absolute_difference_in_changes_between_members_as_percent_of_their_mean_size": 5.8}}}, {"quantity": "the permittivity between fields of ±1 MV/cm along the most polarisable axis", "methods_and_checks": [{"for": ["Hf", "Zr"], "about": "DFT in VASP at 0 K, in small ordered cells, from structures that the learned potential PET-MAD proposed. Each functional has its own relaxations. For such cells it has no check against measurements. A doped cell is one arrangement in one shape of cell, either of which can decide the sign of a change."}, {"for": ["Ti"], "about": "DFT in VASP at 0 K, in small ordered cells, from structures that the learned potential PET-MAD proposed. Each functional has its own relaxations. Of the checks against measurements that bear on such cells, r²SCAN+rVV10 passed none and missed 1, as the members' records say. A doped cell is one arrangement in one shape of cell, either of which can decide the sign of a change."}], "members": [{"member": "Hf", "r²SCAN+rVV10": 25.0, "PBEsol": 27.5, "LDA": 25.8}, {"member": "Ti", "note": "Its own record lists a doubt.", "r²SCAN+rVV10": 118.0, "PBEsol": 132.0, "LDA": 112.0}, {"member": "Zr", "note": "Its own record lists a doubt.", "r²SCAN+rVV10": 31.0, "PBEsol": 33.8, "LDA": 30.5}], "agreement": {"margin": 3.4, "all methods": {"on_each_member's_sign": {"agree": 3, "disagree": 0}, "on_each_pair's_order": {"agree": 3, "disagree": 0}}, "PBEsol against r²SCAN+rVV10": {"on_each_member's_sign": {"agree": 3, "disagree": 0}, "on_each_pair's_order": {"agree": 3, "disagree": 0}, "mean_difference": 6.43, "mean_absolute_difference_as_percent_of_the_mean_size": 11.1, "mean_absolute_difference_in_changes_between_members_as_percent_of_their_mean_size": 12.4}, "LDA against r²SCAN+rVV10": {"on_each_member's_sign": {"agree": 3, "disagree": 0}, "on_each_pair's_order": {"agree": 3, "disagree": 0}, "mean_difference": -1.9, "mean_absolute_difference_as_percent_of_the_mean_size": 4.2, "mean_absolute_difference_in_changes_between_members_as_percent_of_their_mean_size": 7.3}}}, {"quantity": "the gap, in eV", "methods_and_checks": ["DFT in VASP at 0 K, in small ordered cells, from structures that the learned potential PET-MAD proposed. Each functional has its own relaxations, but for the hybrids and any G₀W₀, which are on the r²SCAN+rVV10 structures. Of the checks against measurements that bear on such cells, HSE06 passed 1 and missed none, as the members' records say. A doped cell is one arrangement in one shape of cell, either of which can decide the sign of a change."], "members": [{"member": "Hf", "r²SCAN+rVV10": 4.75, "PBEsol": 4.2, "LDA": 4.21, "HSE06": 5.83, "dielectric-dependent hybrid": 6.38}, {"member": "Ti", "note": "Its own record lists a doubt.", "r²SCAN+rVV10": 2.6, "PBEsol": 2.21, "LDA": 2.16, "HSE06": 3.73, "dielectric-dependent hybrid": 3.77}, {"member": "Zr", "note": "Its own record lists a doubt.", "r²SCAN+rVV10": 4.3, "PBEsol": 3.77, "LDA": 3.82, "HSE06": 5.37, "dielectric-dependent hybrid": 5.82}], "agreement": {"margin": 0.02, "all methods": {"on_each_member's_sign": {"agree": 3, "disagree": 0}, "on_each_pair's_order": {"agree": 3, "disagree": 0}}, "PBEsol against r²SCAN+rVV10": {"on_each_member's_sign": {"agree": 3, "disagree": 0}, "on_each_pair's_order": {"agree": 3, "disagree": 0}, "mean_difference": -0.49, "mean_absolute_difference_as_percent_of_the_mean_size": 12.6, "mean_absolute_difference_in_changes_between_members_as_percent_of_their_mean_size": 7.4}, "LDA against r²SCAN+rVV10": {"on_each_member's_sign": {"agree": 3, "disagree": 0}, "on_each_pair's_order": {"agree": 3, "disagree": 0}, "mean_difference": -0.487, "mean_absolute_difference_as_percent_of_the_mean_size": 12.5, "mean_absolute_difference_in_changes_between_members_as_percent_of_their_mean_size": 4.7}, "HSE06 against r²SCAN+rVV10": {"on_each_member's_sign": {"agree": 3, "disagree": 0}, "on_each_pair's_order": {"agree": 3, "disagree": 0}, "mean_difference": 1.09, "mean_absolute_difference_as_percent_of_the_mean_size": 28.2, "mean_absolute_difference_in_changes_between_members_as_percent_of_their_mean_size": 2.8}, "dielectric-dependent hybrid against r²SCAN+rVV10": {"on_each_member's_sign": {"agree": 3, "disagree": 0}, "on_each_pair's_order": {"agree": 3, "disagree": 0}, "mean_difference": 1.44, "mean_absolute_difference_as_percent_of_the_mean_size": 37.1, "mean_absolute_difference_in_changes_between_members_as_percent_of_their_mean_size": 21.4}}}]}